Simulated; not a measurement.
{"material": "amorphous SiO₂/largely crystalline HfO₂ with an oxide layer of Tl, at 3.6×10¹⁴ cations/cm²", "family": "thinner and thicker dipole layers between amorphous silica and largely crystalline hafnia", "design": {"dopant": "Tl", "codopant": null, "share": 50, "cations": 4}, "added_cations_1e14_per_cm2": {"Tl": 3.63}, "method": "Learned potentials made this structure. NEP89 quenched the two films, and PET-MAD relaxed them, and then, with every mass set to 25 u, melted the middle of the stack at 5000 K, held it at 3200 K for 4.5 ps, cooled it to 1400 K in 9 ps and then to 100 K, and relaxed it. r²SCAN at 500 eV (PAW, Γ point, dipole correction) then relaxed it for up to 12 steps, towards 0.12 eV/Å. Atoms tagged 0 stayed where the potentials put them, and those tagged 2 moved as one body. The undoped stacks' and crystalline oxides' values were calculated beforehand in the DFT code, with the same PAW files. A threshold shift is the vacuum step of a blank, which is the same stack with a layer of HfO₂, less this stack's. The blank's layer has as many cations as this one. What HSE06 adds to the blank is taken from a blank with eight. No cell was tested for whether bonds still join the silica to the hafnia.", "check_against_measurements": "At this dose the method failed its check. With La, Al and Y, mean shifts from the blank were 0.165 V off, where predicting no shift gives 0.166, though the three came out in the measured order. From the stack with no layer, which wasn't the check's zero, they were 0.05 V off. The measured values were interpolated or scaled from other doses, and the other elements and quantities are unchecked at this one. No measured shift was compared for Tl.", "limits": "There is no silicon channel, gate metal or fixed charge, and the layer was put at the interface by hand. The potentials have no explicit long-range electrostatics. PET-MAD's energies favour large dipoles more than r²SCAN's do, so it probably exaggerates differences between layers. The slab's free faces can set its gap. The melt's height is fixed by an assumed volume for each oxide, which the added thickness mostly repeats.", "note": "This is one small glass. Its step scatters from glass to glass by 0.6 to 1.2 V, depending on the layer, so only the mean of many is a prediction. A state's shares are as the DFT code divides it among the atoms, and another division would give other shares.", "zero_of_the_shifts": "The blank only adds HfO₂ to HfO₂, which should shift nothing, yet its vacuum step lies 0.21 ± 0.05 V from that of the stack with no layer, for an unknown cause. So the zero of these shifts is unsure by about that much, and those from the blank were mostly more negative than the measured ones.", "threshold_shift_of_all_cells_V": {"mean": -0.675, "standard_error": 0.078, "cells": 127, "mean_from_the_stack_with_no_layer": -0.463}, "r2SCAN": {"vacuum_step_hafnia_less_silica_eV": -2.409, "slab_gap_eV": 3.001, "highest_filled_state_shares": {"O": 0.95, "Si": 0.03, "Hf": 0.02, "Tl": 0.0}, "lowest_empty_state_shares": {"O": 0.37, "Si": 0.01, "Hf": 0.27, "Tl": 0.36}, "threshold_shift_V": 1.745, "largest_force_left_eV_per_angstrom": 0.089, "dopants": {"Tl": {"effective_coordination_number": 3.15, "oxygen_bond_angstrom": 2.6, "share_of_its_oxygens_on_Si": 0.42, "share_of_its_oxygens_on_Hf": 0.67}}, "Si_O_Si_bridges": 46, "oxygens_on_one_Si": 5, "O_O_bonds": 0}, "structure_from_the_learned_potentials": {"cell_angstrom": [10.5, 10.5, 27.0], "elements": "O Si Si O Si Si O O O O O O O O Si Si O Si O O Si O Si O O O O O O O O O Si Si Si Si O Si O O O O O O O O O Si Si Si O O Si O Si Si Si O O Si O Si O O O O O O O O Si O O O O Hf O Hf Hf O O Hf O O Hf O O O O O O O O O Hf O O O O Hf Hf O Hf Hf Hf O O Hf O Hf O O Hf Hf Hf O Hf O Hf Hf O Hf O O O O O O O O O O O O Hf O O Hf O O Hf Hf O O Tl Tl O Tl O Tl", "tags": "001111010100100111101010100001111000001110011111100001000101111000001001212112212111211222221112121212211222212222211212111111122121111222211212111111", "positions_angstrom": [[3.792, 8.636, 7.392], [7.759, 6.128, 5.659], [9.772, 1.024, 9.138], [5.436, 9.898, 12.171], [10.434, 8.799, 8.645], [1.581, 10.125, 10.833], [2.529, 9.743, 5.462], [3.895, 5.281, 9.532], [0.84, 8.974, 7.266], [9.689, 7.332, 8.759], [9.82, 1.981, 7.794], [0.315, 0.647, 5.774], [0.746, 8.874, 10.052], [5.934, 2.507, 5.368], [5.158, 8.145, 8.133], [5.439, 0.928, 12.764], [7.864, 3.694, 11.547], [3.154, 1.165, 8.843], [4.198, 1.616, 11.987], [5.305, 6.587, 7.75], [0.731, 1.887, 12.809], [7.894, 6.068, 7.27], [4.559, 5.4, 10.994], [7.062, 10.428, 5.322], [6.428, 3.07, 9.427], [6.581, 5.103, 5.21], [7.075, 1.338, 7.52], [5.059, 8.904, 5.085], [7.426, 7.683, 5.25], [5.249, 8.511, 9.714], [3.982, 6.586, 11.871], [6.21, 0.466, 9.931], [7.216, 4.28, 10.187], [0.003, 4.905, 5.797], [1.467, 10.311, 6.547], [2.9, 5.617, 5.592], [6.392, 8.9, 7.39], [5.436, 4.038, 5.676], [4.084, 4.061, 11.745], [7.579, 8.925, 11.014], [8.658, 1.578, 10.218], [0.161, 3.307, 5.644], [8.515, 2.015, 5.471], [6.175, 5.429, 10.689], [2.399, 9.078, 11.889], [0.651, 0.89, 9.95], [3.054, 2.554, 9.73], [8.272, 2.136, 11.693], [6.093, 1.576, 8.774], [7.073, 1.446, 5.902], [10.377, 5.223, 7.396], [4.625, 1.343, 8.1], [3.629, 8.592, 5.756], [8.506, 4.995, 9.455], [6.535, 8.962, 5.751], [9.963, 1.967, 6.174], [4.356, 5.309, 8.015], [0.93, 2.232, 14.372], [9.2, 5.596, 5.076], [3.249, 2.747, 11.332], [2.966, 0.007, 9.96], [6.149, 9.515, 10.695], [9.361, 10.022, 8.612], [1.372, 5.433, 5.124], [4.016, 4.548, 5.004], [2.956, 5.472, 7.217], [5.168, 4.098, 7.291], [2.117, 0.875, 7.621], [0.965, 0.371, 12.316], [3.246, 7.139, 5.184], [9.157, 5.873, 8.249], [7.016, 1.448, 12.498], [4.419, 7.285, 21.996], [2.836, 3.65, 16.157], [0.922, 10.099, 21.951], [4.262, 7.787, 16.479], [4.331, 8.945, 18.356], [0.921, 3.48, 20.461], [4.422, 8.731, 20.474], [7.758, 5.911, 17.512], [6.173, 4.894, 19.979], [2.839, 4.842, 17.763], [7.988, 3.506, 18.324], [8.014, 8.978, 18.406], [4.42, 3.479, 20.463], [2.586, 1.172, 16.225], [1.762, 2.866, 12.008], [6.173, 10.144, 19.989], [0.92, 4.845, 21.936], [7.919, 10.099, 21.95], [7.923, 4.846, 21.936], [2.671, 4.893, 19.98], [6.079, 8.702, 16.408], [9.629, 1.183, 16.162], [2.617, 10.364, 17.831], [7.918, 2.041, 21.992], [10.373, 6.283, 16.623], [7.918, 7.286, 21.994], [2.674, 9.109, 16.278], [6.17, 6.141, 21.566], [9.65, 10.198, 17.76], [4.419, 2.039, 21.994], [0.921, 8.733, 20.476], [0.913, 2.349, 16.385], [9.556, 5.037, 17.822], [2.672, 2.364, 20.178], [9.671, 7.618, 20.184], [7.921, 8.732, 20.474], [9.67, 10.145, 19.994], [6.224, 9.942, 17.913], [6.17, 7.618, 20.183], [2.67, 10.146, 19.991], [9.67, 6.14, 21.566], [9.669, 0.898, 21.575], [2.67, 6.141, 21.566], [4.842, 5.929, 17.12], [1.002, 7.866, 16.247], [0.921, 2.041, 21.99], [8.071, 2.433, 16.614], [6.17, 0.894, 21.572], [0.851, 1.014, 17.991], [3.001, 7.76, 13.097], [4.423, 3.667, 18.373], [6.215, 3.265, 16.281], [0.983, 3.906, 18.158], [4.315, 7.772, 14.54], [9.62, 3.714, 16.276], [9.67, 2.366, 20.18], [4.425, 10.097, 21.948], [5.126, 1.24, 14.357], [4.422, 4.845, 21.936], [1.404, 7.357, 14.306], [2.475, 6.677, 17.137], [0.928, 8.971, 18.264], [6.179, 4.716, 17.846], [9.671, 4.893, 19.978], [6.169, 2.366, 20.179], [7.919, 3.48, 20.461], [2.671, 7.619, 20.184], [4.739, 0.861, 17.465], [4.352, 2.122, 15.992], [2.67, 0.896, 21.573], [7.685, 0.845, 17.677], [0.921, 7.285, 21.995], [7.799, 7.302, 15.455], [0.044, 5.149, 13.946], [9.85, 9.028, 16.146], [9.252, 10.007, 13.821], [9.604, 2.16, 12.625], [8.972, 7.299, 11.519]]}, "structure_after_r2SCAN": {"cell_angstrom": [10.5, 10.5, 27.0], "elements": "O Si Si O Si Si O O O O O O O O Si Si O Si O O Si O Si O O O O O O O O O Si Si Si Si O Si O O O O O O O O O Si Si Si O O Si O Si Si Si O O Si O Si O O O O O O O O Si O O O O Hf O Hf Hf O O Hf O O Hf O O O O O O O O O Hf O O O O Hf Hf O Hf Hf Hf O O Hf O Hf O O Hf Hf Hf O Hf O Hf Hf O Hf O O O O O O O O O O O O Hf O O Hf O O Hf Hf O O Tl Tl O Tl O Tl", "tags": "001111010100100111101010100001111000001110011111100001000101111000001001212112212111211222221112121212211222212222211212111111122121111222211212111111", "positions_angstrom": [[3.792, 8.636, 7.392], [7.759, 6.128, 5.659], [9.853, 0.993, 9.113], [5.525, 9.736, 12.101], [10.449, 8.773, 8.633], [1.676, 9.998, 10.76], [2.529, 9.743, 5.462], [3.946, 5.14, 9.524], [0.84, 8.974, 7.266], [9.674, 7.326, 8.762], [9.82, 1.981, 7.794], [0.315, 0.647, 5.774], [0.799, 8.783, 10.017], [5.934, 2.507, 5.368], [5.158, 8.145, 8.133], [5.606, 0.764, 12.689], [7.989, 3.62, 11.561], [3.169, 1.133, 8.831], [4.361, 1.543, 11.997], [5.305, 6.587, 7.75], [0.844, 1.682, 12.743], [7.894, 6.068, 7.27], [4.619, 5.296, 10.968], [7.062, 10.428, 5.322], [6.473, 3.0, 9.472], [6.581, 5.103, 5.21], [7.075, 1.338, 7.52], [5.059, 8.904, 5.085], [7.426, 7.683, 5.25], [5.273, 8.45, 9.708], [4.036, 6.576, 11.676], [6.266, 0.397, 9.895], [7.29, 4.197, 10.212], [0.003, 4.905, 5.797], [1.467, 10.311, 6.547], [2.9, 5.617, 5.592], [6.392, 8.9, 7.39], [5.436, 4.038, 5.676], [4.103, 4.012, 11.79], [7.674, 8.817, 10.89], [8.788, 1.541, 10.23], [0.161, 3.307, 5.644], [8.515, 2.015, 5.471], [6.238, 5.321, 10.736], [2.535, 9.02, 11.836], [0.756, 0.816, 9.867], [3.139, 2.493, 9.755], [8.41, 2.063, 11.703], [6.098, 1.539, 8.771], [7.073, 1.446, 5.902], [10.377, 5.223, 7.396], [4.625, 1.343, 8.1], [3.629, 8.592, 5.756], [8.536, 4.966, 9.456], [6.535, 8.962, 5.751], [9.963, 1.967, 6.174], [4.356, 5.309, 8.015], [1.286, 1.855, 14.26], [9.2, 5.596, 5.076], [3.365, 2.645, 11.347], [3.046, -0.07, 9.904], [6.244, 9.423, 10.612], [9.385, 10.001, 8.617], [1.372, 5.433, 5.124], [4.016, 4.548, 5.004], [2.956, 5.472, 7.217], [5.168, 4.098, 7.291], [2.117, 0.875, 7.621], [0.929, 0.179, 12.186], [3.246, 7.139, 5.184], [9.157, 5.873, 8.249], [7.156, 1.306, 12.421], [4.97, 6.616, 21.688], [3.318, 3.16, 15.913], [1.473, 9.431, 21.643], [4.79, 7.181, 16.179], [4.878, 8.289, 18.062], [1.472, 2.811, 20.153], [4.973, 8.062, 20.166], [8.282, 5.333, 17.242], [6.724, 4.226, 19.671], [3.382, 4.323, 17.493], [8.513, 2.876, 18.035], [8.54, 8.368, 18.115], [4.972, 2.81, 20.155], [3.089, 0.676, 16.046], [1.844, 2.689, 11.949], [6.724, 9.476, 19.681], [1.472, 4.176, 21.628], [8.47, 9.43, 21.642], [8.474, 4.177, 21.628], [3.222, 4.225, 19.672], [6.617, 8.098, 16.097], [10.188, 0.628, 15.98], [3.177, 9.784, 17.547], [8.47, 1.372, 21.684], [10.918, 5.721, 16.361], [8.47, 6.617, 21.686], [3.22, 8.571, 15.955], [6.721, 5.472, 21.258], [10.16, 9.62, 17.488], [4.97, 1.37, 21.686], [1.472, 8.064, 20.168], [1.42, 1.819, 16.24], [10.08, 4.463, 17.529], [3.223, 1.696, 19.871], [10.222, 6.95, 19.876], [8.472, 8.063, 20.167], [10.221, 9.476, 19.686], [6.746, 9.323, 17.608], [6.721, 6.949, 19.875], [3.221, 9.477, 19.684], [10.221, 5.471, 21.258], [10.22, 0.229, 21.267], [3.222, 5.472, 21.258], [5.327, 5.336, 16.935], [1.499, 7.339, 16.019], [1.472, 1.373, 21.683], [8.587, 1.866, 16.288], [6.721, 0.225, 21.265], [1.383, 0.389, 17.795], [3.399, 7.782, 13.015], [4.953, 2.988, 18.014], [6.765, 2.75, 16.0], [1.509, 3.315, 17.9], [4.845, 7.162, 14.271], [10.105, 3.166, 16.016], [10.221, 1.697, 19.872], [4.976, 9.428, 21.64], [5.414, 0.881, 14.292], [4.973, 4.176, 21.628], [1.847, 7.034, 14.042], [2.992, 6.119, 16.82], [1.456, 8.339, 17.969], [6.736, 4.138, 17.554], [10.223, 4.225, 19.67], [6.72, 1.697, 19.872], [8.471, 2.812, 20.154], [3.222, 6.951, 19.876], [5.199, 0.238, 17.316], [4.827, 1.706, 15.994], [3.222, 0.227, 21.266], [8.155, 0.233, 17.292], [1.472, 6.617, 21.687], [8.338, 6.736, 15.131], [0.572, 4.869, 13.56], [10.334, 8.479, 15.868], [9.569, 9.624, 13.653], [9.72, 2.054, 12.692], [9.042, 7.17, 11.442]]}, "run_times": ["melt and quench of 2 cells with the learned potential PET-MAD, 64 runs (150 atoms): 1,851 to 4,333 s each on 4 vCPUs (AMD EPYC, Intel Xeon).", "r²SCAN relaxation, 127 runs (150 atoms): 107 to 1,980 s each on 16 vCPUs (AMD EPYC, Intel Xeon).", "HSE06 single point, 4 runs (150 atoms): 478 to 861 s each on 16 vCPUs (AMD EPYC, Intel Xeon)."]}